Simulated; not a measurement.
{"formula": "CuZnIn2", "space_group": "Amm2", "property": "electric field gradients and quadrupole couplings", "method": {"name": "r²SCAN", "program": "dft", "known_error": "In our tests on 74 crystals, 83 quadrupole couplings of various elements lay typically 10% from the measured ones, and within 25% four times in five, though small ones can be far off."}, "notes": ["The gradients are for atoms at rest. Vzz is the tensor's principal value of largest size. A coupling is the size of eQVzz/h, for the isotope's tabulated quadrupole moment Q (Stone, IAEA, INDC(NDS)-0833, 2021). A site's number counts its element's sites in the structure's order.", "Spin–orbit coupling is left out, which can move the gradients at and beside In. In our tests it moved some heavy elements' by next to nothing, and Bi's in Bi₂Se₃ by over half.", "At Zn, In1 and In2, a coarser mesh of k-points may change the gradient by up to a quarter, or by 0.04 × 10²¹ V/m² where it is small."], "values": {"sites": {"Cu": {"Vzz_1e21_V_per_m2": 2.14, "asymmetry": 0.19, "Vzz_axis": "along b", "isotope": "63Cu", "quadrupole_coupling_size_MHz": 11.4, "highest_NQR_line_MHz": 5.72}, "Zn": {"Vzz_1e21_V_per_m2": 4.57, "asymmetry": 0.22, "isotope": "67Zn", "quadrupole_coupling_size_MHz": 13.5, "highest_NQR_line_MHz": 4.01}, "In1": {"Vzz_1e21_V_per_m2": -7.38, "asymmetry": 0.06, "isotope": "115In", "quadrupole_coupling_size_MHz": 138, "highest_NQR_line_MHz": 23.0}, "In2": {"Vzz_1e21_V_per_m2": -3.97, "asymmetry": 0.35, "isotope": "115In", "quadrupole_coupling_size_MHz": 74.0, "highest_NQR_line_MHz": 12.2}}}, "structure": {"cell": {"a": 4.148, "b": 3.736, "c": 9.734}, "sites": [["Cu", "2a", 0, 0, 0], ["Zn", "2b", 0.5, 0, 0.144], ["In", "2a", 0, 0, 0.7224], ["In", "2b", 0.5, 0, 0.4251]], "relaxed_in": "r²SCAN", "starting_structure": "a calculated one from the Alexandria database"}, "ground_state": {"method": "r²SCAN", "program": "dft", "energy_above_hull_meV_per_atom": 99, "magnetic_order": "none"}, "notes_on_the_results": {"notes": ["By Löwdin's projections, Cu's d orbitals hold 9.76 electrons, and dxy + dx²−y² − (dxz + dyz)/2 − dz² is −0.02, with z along the axis of Vzz. These counts move charge from anions to cations, so they compare only between sites with like neighbours, and to about 0.03 electron. A positive imbalance makes Vzz more positive, but uneven p orbitals, which aren't counted, often outweigh it.", "The remaining notes are on the crystal's structure and ground state.", "The crystal's relaxation began in space group Pm with 4 atoms in the primitive cell, and ended within 0.03 Å of the higher symmetry of space group Amm2."]}, "run_times": {"this_property": ["r²SCAN single point with electric field gradients, 2 runs (4 atoms): 24 s (5,304 k-points) and 82 s (13,376 k-points) on 16 vCPUs (AMD EPYC).", "r²SCAN single point (4 atoms, 2,926 k-points): 26 s on 16 vCPUs (AMD EPYC).", "Together these used 35 vCPU-minutes."]}}